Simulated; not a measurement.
{"formula": "FeIr2Pt", "space_group": "P2/m", "property": "magnetic ground state among collinear orders", "method": {"name": "r²SCAN", "program": "dft", "known_error": "On metals of V to Ni other than oxides and halides in our tests, it told rightly whether a magnet has a net moment or is an antiferromagnet in 82 of 96, made strong magnets' net moments 14% too large on average, and gave moments to 13 of 22 that have no magnetic order. Its competing phases and elements may have used any of our builds. Put on one zero, their energies agreed within 0.13 meV per atom in nine of ten, but about one magnetic run in fifty ended in another state."}, "notes": ["The moments are spins alone, and a site's is that within a sphere whose radius is about 0.4 of its atom's shortest bond.", "A label such as Ir1 counts that element's sites, in the structure's order.", "The values with spin–orbit coupling rest on a further run, with no atom moved and the spins started along c. All the others leave it out.", "r²SCAN puts the magnetic metals Cr, Fe and Co too low in energy beside many of their compounds, so one that has been made can seem unstable, most of all where that element is among its competing phases.", "Plain r²SCAN's moments in the antiferromagnetic metals that we tested were about right where the measured ones are large, but 1 to 2 μB too high where those are about 2 μB or less. Plain r²SCAN also gives moments, small or large, to many metals that have no magnetic order."], "caution": "Some of these results are doubtful; see the notes after them.", "values": {"magnetic_order": "antiferromagnetic", "kind_of_order_is_decided_in_this_method": true, "net_moment_μB_per_formula_unit": 0.0, "site_moments_μB": {"Fe": [3.35, -3.35], "Ir1": [0.05, -0.05], "Ir2": [0.1, -0.1, 0.0], "Pt": [0.14, -0.14, 0.0]}, "with_spin_orbit": {"sizes_of_spin_moments_μB": {"Fe": 3.33}}, "without_it_on_the_same_k_points": {"sizes_of_spin_moments_μB": {"Fe": 3.35}}, "list_of_orders": [{"order": "the ground state's order (spins opposed in none of the Fe–Fe pairs at 2.72 Å and 3/4 at 4.69 Å)", "energy_meV_per_magnetic_atom": -45}, {"order": "spins opposed in none of the Fe–Fe pairs at 2.72 Å and all at 4.69 Å", "energy_meV_per_magnetic_atom": -42}, {"order": "spins opposed in none of the Fe–Fe pairs at 2.72 Å and half at 4.69 Å", "energy_meV_per_magnetic_atom": -38}, {"order": "parallel spins", "energy_meV_per_magnetic_atom": 0}, {"order": "spins opposed in all of the Fe–Fe pairs at 2.72 Å and none at 4.69 Å", "energy_meV_per_magnetic_atom": 11.0}]}, "structure": {"cell": {"a": 4.7, "b": 2.72, "c": 4.666, "beta": 109.2}, "sites": [["Fe", "1a", 0, 0, 0], ["Ir", "1f", 0, 0.5, 0.5], ["Ir", "1g", 0.5, 0, 0.5], ["Pt", "1e", 0.5, 0.5, 0]], "relaxed_in": "r²SCAN", "starting_structure": "a calculated one from the Alexandria database"}, "ground_state": {"method": "r²SCAN", "program": "dft", "energy_above_hull_meV_per_atom": 51}, "notes_on_the_results": {"notes": ["By their coarse meshes of k-points, the list's energies can be several meV off.", "Spins are parallel out to 2.72 Å, and opposed in all of the Fe–Fe pairs at 4.67 Å and in half at 4.70 Å. The spins form (1 0 −2) layers 2.3 Å apart, two up and two down.", "This is the lowest state found from 12 collinear starts. The list's distances and energies, per Fe, are from rougher runs with fewer k-points, on the structure relaxed from parallel spins. With the two compared states relaxed and with the full k-points, this state lies 52 meV per Fe below parallel spins. The list leaves out further states, from −4.8 up.", "In its magnetic order, a distortion shifts atoms by up to 0.02 Å, which is averaged out in the structure that is given."]}}